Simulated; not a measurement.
{"material": "amorphous Hf₆₂Si₃₈ oxide", "nominal_atomic_percent": {"Hf": 20.67, "O": 66.67, "Si": 12.67}, "how_its_cells_were_made": "The learned potential PET-MAD-S 1.6 cooled 6 melts of about 102 atoms (starting temperature 4100 to 4500 K) at 90 to 99 K/ps, with its pressure corrected to DFT's, to 45% of their starting temperature, and then to 300 K in a few ps. VASP, in r²SCAN+rVV10 without spin, then relaxed each glass's atoms and volume at 0 K. Springs kept the hot anions from pairing. So fast a quench leaves more disorder than a real glass has, and the composition may really crystallise or unmix.", "cell": "Number 2 of 6. One cell's values scatter about the glass's.", "atoms_in_the_cell": {"Hf": 21, "O": 68, "Si": 13}, "structure": {"method": "A learned potential's quench, last relaxed in r²SCAN+rVV10 by our DFT code.", "cubic_cell_side_angstrom": 10.934, "positions_angstrom": {"Hf": [[1.62, 0.74, 8.57], [10.75, 9.14, 7.23], [4.98, 9.15, 8.37], [0.62, 3.85, 9.56], [7.46, 8.45, 2.47], [3.16, 10.09, 0.13], [0.19, 3.85, 3.63], [8.76, 6.63, 4.88], [5.87, 5.42, 3.24], [3.33, 7.49, 2.03], [3.62, 2.31, 1.02], [0.11, 9.35, 3.66], [8.04, 7.82, 8.14], [5.98, 6.88, 10.85], [8.32, 4.55, 9.27], [9.4, 3.48, 6.4], [6.22, 3.73, 6.13], [3.67, 2.55, 4.2], [0.49, 7.94, 10.1], [6.39, 10.34, 0.03], [8.63, 4.83, 1.38]], "O": [[10.24, 4.09, 8.07], [4.71, 0.46, 0.54], [9.96, 4.29, 10.65], [8.84, 9.85, 6.88], [2.79, 4.17, 5.55], [8.2, 5.92, 7.92], [3.28, 10.7, 9.19], [4.62, 10.26, 4.48], [10.66, 7.52, 0.96], [2.16, 8.4, 0.3], [4.68, 4.0, 7.32], [5.91, 5.06, 1.16], [3.69, 9.49, 2.18], [4.24, 1.16, 2.81], [3.83, 6.28, 0.28], [10.65, 0.31, 4.38], [3.66, 3.6, 2.48], [1.26, 5.96, 10.1], [10.32, 1.03, 1.41], [0.75, 9.87, 9.06], [7.99, 1.14, 2.91], [9.45, 3.18, 2.83], [6.17, 4.98, 9.6], [8.06, 6.06, 10.86], [1.84, 5.97, 1.67], [7.61, 3.41, 0.08], [6.26, 7.54, 9.03], [5.13, 3.98, 4.47], [3.58, 7.68, 8.23], [10.47, 5.28, 2.26], [1.27, 5.47, 4.07], [9.15, 9.77, 2.44], [6.49, 10.29, 9.06], [0.01, 2.6, 5.42], [2.24, 1.36, 5.05], [3.81, 6.17, 3.71], [7.26, 8.47, 0.51], [9.43, 7.52, 6.46], [6.85, 0.02, 5.58], [2.06, 0.99, 0.62], [4.78, 8.86, 10.61], [8.07, 0.31, 0.45], [7.14, 3.78, 2.76], [2.32, 2.66, 7.84], [0.68, 9.02, 5.5], [7.71, 3.37, 7.56], [6.21, 10.07, 2.39], [7.8, 8.61, 4.57], [6.57, 8.63, 6.83], [1.5, 7.89, 2.95], [5.5, 7.35, 2.23], [0.54, 0.4, 6.88], [5.07, 1.81, 5.57], [1.27, 2.37, 2.69], [1.27, 10.47, 2.47], [9.67, 8.29, 9.13], [2.36, 5.21, 7.94], [2.36, 3.86, 10.92], [6.96, 5.52, 5.18], [2.65, 6.8, 5.96], [7.9, 2.74, 5.06], [0.97, 7.48, 7.96], [10.14, 7.41, 3.53], [4.96, 2.9, 10.7], [4.53, 10.52, 6.99], [7.82, 6.37, 2.81], [9.76, 4.86, 5.07], [0.51, 1.92, 9.64]], "Si": [[8.05, 2.64, 3.44], [2.41, 5.48, 0.22], [2.67, 5.71, 4.79], [0.93, 0.98, 1.87], [7.56, 9.56, 5.92], [0.34, 6.78, 2.31], [5.24, 0.19, 5.72], [3.08, 3.93, 7.22], [6.08, 3.98, 10.87], [0.7, 1.07, 5.39], [8.91, 0.34, 1.8], [4.73, 10.51, 2.9], [2.4, 6.84, 7.56]]}}, "density": {"method": "The volume that VASP's r²SCAN+rVV10 gave after the learned potential's quench.", "known_error": "It was 4% from the measured density (root mean square) in 45 oxide glasses and dense films.", "g_per_cm3": 6.61}, "thermal_conductivity": {"method": "Calculated by the harmonic theory of Allen and Feldman, in r²SCAN+rVV10 without spin, by our plane-wave PAW DFT code. That relaxed the cell's atoms again at its volume, to 0.003 eV/Å, and found its force constants by perturbation theory, at 500 eV and Γ. They were interpolated to 4×4×4 wavevectors, with the long-ranged forces of the Born charges. A mode's diffusivity sums its couplings to the others by the heat flux, and we gave that sum's delta function a Gaussian's standard deviation of 1.3 meV, which is four spacings of the lower half of the modes. The modes have Bose–Einstein statistics, and the structure is frozen at every temperature. Anharmonicity, the long free paths of sound waves, any electrons' heat and a film's interfaces are left out.", "known_error": "It usually reads low, and it failed its check on films. For about 55 bulk oxide glasses at room temperature, it gave a median 0.8 of the measured value, and 0.65 to 1.1 for eight in ten. About a quarter of those were measured as diffusivities, which we multiplied by our own heat capacities. For 19 oxide and nitride films the median was 0.8 too, but that range was 0.5 to 1.6, and it predicted the changes between one laboratory's films no better than assuming none. In–Zn and In–Ga–Zn oxides read 0.45 to 0.75, and no oxide of Hf or Zr could be checked. Other temperatures are nearly unchecked, and the cold values can be much lower still, as Si₃N₄'s was at 100 K.", "at_300_k_w_per_m_k": 0.64, "along_x_y_and_z_at_300_k_w_per_m_k": [0.641, 0.622, 0.658], "by_temperature_w_per_m_k": {"100 K": 0.332, "150 K": 0.444, "200 K": 0.529, "250 K": 0.593, "300 K": 0.64, "400 K": 0.704, "500 K": 0.741, "600 K": 0.765}}, "dielectric_response": {"method": "Perturbation theory in r²SCAN+rVV10 by our DFT code, on a shifted 2×2×2 mesh, with the ions' part from the harmonic modes at Γ. One soft mode can dominate that part in a cell.", "known_error": "These weren't themselves checked against measurements. In 356 oxide cells both constants were a median 2% above those of a method in VASP, whose static constant erred by about 25% against measured oxides. That one was 1.6 to 1.8 times too high for five of nine films with much La or Zr, and only 0.4 to 0.6 of the four highest measured constants, those of Nb₂O₅, SrTa₂O₆, LaLuO₃ and a bismuth borate.", "electronic_dielectric_constant": 3.47, "static_dielectric_constant": 16.6, "mean_born_charges_e": {"Hf": 4.76, "O": -2.14, "Si": 3.53}}, "run_times": ["r²SCAN+rVV10 relaxation, perturbation theory with a field and Allen–Feldman sums in our DFT code (102 atoms): 680 s on 16 vCPUs (AMD EPYC)."]}